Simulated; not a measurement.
{"formula": "RhZn5", "space_group": "Cmmm", "property": "electric field gradients and quadrupole couplings", "method": {"name": "r²SCAN", "program": "dft", "known_error": "In our tests on 74 crystals, 83 quadrupole couplings of various elements lay typically 10% from the measured ones, and within 25% four times in five, though small ones can be far off."}, "notes": ["The gradients are for atoms at rest. Vzz is the tensor's principal value of largest size. A coupling is the size of eQVzz/h, for the isotope's tabulated quadrupole moment Q (Stone, IAEA, INDC(NDS)-0833, 2021). A site's number counts its element's sites in the structure's order."], "caution": "Some of these results are doubtful; see the notes after them.", "structure": {"cell": {"a": 3.778, "b": 11.633, "c": 3.723}, "sites": [["Rh", "2a", 0, 0, 0], ["Zn", "2c", 0.5, 0, 0.5], ["Zn", "4i", 0, 0.3362, 0], ["Zn", "4j", 0, 0.1656, 0.5]], "relaxed_in": "r²SCAN", "starting_structure": "a calculated one from the Alexandria database"}, "values": {"sites": {"Rh": {"Vzz_1e21_V_per_m2": 1.46, "asymmetry": 0.46}, "Zn1": {"Vzz_1e21_V_per_m2": 5.3, "asymmetry": 0.14, "Vzz_axis": "along b", "isotope": "67Zn", "quadrupole_coupling_size_MHz": 15.6, "highest_NQR_line_MHz": 4.67}, "Zn2": {"Vzz_1e21_V_per_m2": 1.82, "asymmetry": 0.52, "Vzz_axis": "along c", "isotope": "67Zn", "quadrupole_coupling_size_MHz": 5.38, "highest_NQR_line_MHz": 1.54}, "Zn3": {"Vzz_1e21_V_per_m2": 2.55, "asymmetry": 0.9, "Vzz_axis": "along a", "isotope": "67Zn", "quadrupole_coupling_size_MHz": 7.52, "highest_NQR_line_MHz": 2.02}}}, "ground_state": {"method": "r²SCAN", "program": "dft", "energy_above_hull_meV_per_atom": 39, "magnetic_order": "none"}, "notes_on_the_results": {"notes": ["At Zn2, a coarser mesh of k-points changes the gradient by 5%.", "At Rh, a coarser mesh of k-points may change the gradient by up to a quarter, or by 0.04 × 10²¹ V/m² where it is small.", "Where the asymmetry is near 1, Vzz's sign and axis say little.", "The remaining notes are on the crystal's structure and ground state.", "Another structure of this formula, one from Alexandria in space group Immm, lies 9 meV per atom below the crystal."]}, "run_times": {"this_property": ["r²SCAN single point with electric field gradients (6 atoms, 4,800 k-points): 15 s on 16 vCPUs (AMD EPYC).", "r²SCAN single point with electric field gradients (6 atoms, 2,304 k-points): 32 s on 4 vCPUs (AMD EPYC).", "Together these used 6.1 vCPU-minutes."]}}